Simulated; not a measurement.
{"formula": "Fe2O(SO4)2·7H2O", "space_group": "P-1", "property": "magnetic ordering temperature, exchange couplings and magnons", "method": {"name": "r²SCAN+U+rVV10 (U = 2.5 eV on Fe) fit to collinear orders' energies, with a classical Monte Carlo", "program": "The DFT code and UppASD 6.0.2", "known_error": "On oxides and fluorides with a U it was mostly too low, and came within a quarter of the measured ordering temperature for 7 of 9 in our first test but only 1 of 11 in a second, where it gave 0.1 to 2 times the measured one, and it was far too high for a ferromagnetic iodide."}, "notes": ["The couplings are from the energies of collinear orders, with the relaxed crystal held. 16 runs were made, in cells of up to 136 atoms. The k-meshes have 8 to 18 points.", "The Curie–Weiss temperature is much rougher than an ordering temperature, and can have the wrong sign where couplings compete.", "A coupling's neighbours are the number of such pairs that an atom of its first site has, on average.", "With the same couplings, quantum spins S would have mean-field and Curie–Weiss temperatures (S + 1)/S times as large as these classical ones.", "With a U the couplings and magnons may still be too strong. Classical spins order too low, which can hide that in the temperature.", "An element's sites are numbered as they come in the structure.", "The remaining notes are on the crystal's structure and ground state.", "In our tests on oxides, the gap in r²SCAN with a U missed measured ones by 0.5 eV on average, and was about as often too wide as too narrow.", "r²SCAN+U+rVV10 can choose the wrong magnetic order, or give one to a crystal that really has none."], "values": {"curie_temperature_K": null, "mean_field_temperature_K": null, "curie_weiss_temperature_K": -482, "model_keeps_the_order": true, "magnon_bandwidth_meV": null, "mean_spins_with_what_they_induce_μB": {"Fe1": 5.0, "Fe2": 5.0}, "chief_couplings": [{"pair": "Fe1–Fe1", "distance_Å": 2.87, "neighbours": 1, "spins": "parallel", "J_meV": -2.2}, {"pair": "Fe1–Fe1", "distance_Å": 4.94, "neighbours": 1, "spins": "parallel", "J_meV": -1.3}, {"pair": "Fe1–Fe2", "distance_Å": 3.45, "neighbours": 1, "spins": "opposed", "J_meV": -62.9}, {"pair": "Fe1–Fe2", "distance_Å": 3.45, "neighbours": 1, "spins": "opposed", "J_meV": -56.9}, {"pair": "Fe1–Fe2", "distance_Å": 5.05, "neighbours": 1, "spins": "opposed", "J_meV": -0.7}, {"pair": "Fe2–Fe2", "distance_Å": 6.28, "neighbours": 1, "spins": "parallel", "J_meV": -5.5}, {"pair": "Fe2–Fe2", "distance_Å": 6.6, "neighbours": 1, "spins": "parallel", "J_meV": 0.8}]}, "structure": {"cell": {"a": 6.587, "b": 8.68, "c": 11.479, "alpha": 98.8, "beta": 95.7, "gamma": 90.13}, "sites": [["Fe", "2i", 0.1454, 0.4086, 0.4352], ["Fe", "2i", 0.2278, 0.4302, 0.7395], ["H", "2i", -0.0659, 0.2466, 0.7832], ["H", "2i", 0.0293, 0.8094, 0.4671], ["H", "2i", 0.0557, 0.86, 0.6055], ["H", "2i", 0.1113, 0.1336, 0.7355], ["H", "2i", 0.1683, 0.9056, 0.7967], ["H", "2i", 0.1947, 0.7937, 0.0528], ["H", "2i", 0.3111, 0.1209, 0.2807], ["H", "2i", 0.34, 0.3765, 0.9595], ["H", "2i", 0.3435, 0.9521, 0.7236], ["H", "2i", 0.3115, 0.876, 0.1739], ["H", "2i", 0.3808, -0.0097, 0.3548], ["H", "2i", 0.4523, 0.6507, 0.6811], ["H", "2i", 0.471, 0.3609, 0.1847], ["H", "2i", 0.4699, 0.6669, 0.1162], ["S", "2i", 0.0753, 0.3152, 0.1448], ["S", "2i", 0.4399, 0.7149, 0.4325], ["O", "2i", 0.0384, 0.1935, 0.4618], ["O", "2i", 0.0299, 0.5324, 0.8473], ["O", "2i", 0.0632, 0.8121, 0.912], ["O", "2i", 0.0468, 0.2368, 0.7313], ["O", "2i", 0.1166, 0.4937, 0.597], ["O", "2i", 0.1438, 0.2863, 0.2687], ["O", "2i", 0.1947, 0.9548, 0.7284], ["O", "2i", 0.259, 0.3241, 0.0838], ["O", "2i", 0.2598, 0.7746, 0.1297], ["O", "2i", 0.2865, 0.5907, 0.3828], ["O", "2i", 0.3427, 0.8636, 0.4621], ["O", "2i", 0.4037, 0.3951, 0.8891], ["O", "2i", 0.3964, 0.0293, 0.2803], ["O", "2i", 0.4091, 0.6281, 0.7558], ["O", "2i", 0.4164, 0.2739, 0.6579], ["O", "2i", 0.4429, 0.3306, 0.4597]], "relaxed_in": "r²SCAN+U+rVV10 (U = 2.5 eV on Fe)", "starting_structure": "a measured one from the Crystallography Open Database"}, "ground_state": {"method": "r²SCAN+U+rVV10", "program": "dft", "energy_above_hull_meV_per_atom": 0, "magnetic_order": "ferrimagnetic"}, "notes_on_the_results": {"notes": ["They are fitted to E = −Σ J e·e over pairs of unit vectors, so a positive J favours parallel spins. There are 9 couplings, out to 7.6 Å, which take in those of longer bonds. Of the couplings, 2 are too small to tell from none, and taken as none. The fit has no separate term for 4 bonds within that reach, the shortest at 6.59 Å, so their couplings are either missing or taken in by others. The fit misses the energies by 0.18 meV per spin, where those energies span 120 meV per spin.", "All of one atom's couplings add up to: Fe1 +117, Fe2 +116 meV. In such a sum each counts as positive where it favours this order. In the model, parallel spins lie 120 meV per spin above this order, with the structure held.", "In the model this order is stable against every small turn, so no spiral, canting or other order lies lower.", "In a classical Monte Carlo (UppASD) it is disordered even at a twenty-fifth of the 450 K of mean field, so no ordering temperature or magnons are given. Its couplings of over a twentieth of the strongest join the spins only into small groups.", "The remaining notes are on the crystal's structure and ground state.", "Its volume ends 7% smaller than in the measured structure from which it began. The calculation leaves out thermal and zero-point expansion.", "Its opposed Fe moments are equal, as in an antiferromagnet, and it counts as ferrimagnetic only because no symmetry relates their sites."]}, "run_times": {"this_property": ["r²SCAN+U+rVV10 single point, 16 runs (spin-polarised): from 18 s (68 atoms, 18 k-points) to 45 s (136 atoms, 8 k-points) on 16 vCPUs (AMD EPYC), summing to 7.6 min.", "UppASD, classical Heisenberg Monte Carlo temperature scan with the model's ground state and spin waves (4 spins and 10 couplings per cell, supercells of some thousands of spins): 8 s on 16 vCPUs (AMD EPYC).", "Together these used 2.1 vCPU-hours."]}}